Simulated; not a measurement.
{"formula": "Rh2Ir3S8", "space_group": "C2/m", "property": "Bader charges", "method": {"name": "r²SCAN, with Bader's analysis of the density", "program": "our DFT code", "known_error": "In our tests on over 100 crystals, our DFT code's and VASP's mean charges of an element differed by 0.01 e in the median, and by about 0.3 e at most, in perchlorates, where our DFT code's match a calculation with all the electrons."}, "notes": ["Sites are numbered by element in the order of the structure's list, and are given only where an element's atoms differ by 0.05 e or more.", "A Bader charge is not an oxidation state: in a salt it's usually smaller, and in an alloy it also counts how the atoms share the space.", "Our own script averages the atoms' charges, and gives any maximum of the density on a bond between two like atoms of a non-metal or metalloid to those atoms.", "Electrons between the atoms, as in an electride, count as an atom's unless the density has a maximum there.", "The values leave out spin–orbit coupling."], "structure": {"cell": {"a": 10.433, "b": 6.999, "c": 6.076, "beta": 94.63}, "sites": [["Rh", "4i", 0.2815, 0, 0.951], ["Ir", "2a", 0, 0, 0], ["Ir", "4h", 0, 0.2531, 0.5], ["S", "4i", 0.1175, 0, 0.348], ["S", "4i", 0.3747, 0, 0.6242], ["S", "8j", 0.1254, 0.237, 0.8446]], "relaxed_in": "r²SCAN", "starting_structure": "a calculated one from the Alexandria database"}, "values": {"mean_charges_e": {"Rh": 0.56, "Ir": 0.62, "S": -0.37}, "charges_of_unlike_sites_e": {"Ir1": 0.58, "Ir2": 0.64, "S1": -0.39, "S2": -0.3, "S3": -0.4}, "mean_basin_volumes_Å3": {"Rh": 15.3, "Ir": 15.1, "S": 18.1}}, "ground_state": {"method": "r²SCAN", "program": "our DFT code", "energy_above_hull_meV_per_atom": 93, "magnetic_order": "none"}, "run_times": {"this_property": ["Our DFT code, r²SCAN single point with Bader charges (13 atoms, 392 k-points): 18 s on 16 vCPUs (AMD EPYC)."]}}